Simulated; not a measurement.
{"property": "core-level binding energies and their shifts (XPS)", "surface": "bare MgO(100)", "species": "Hf(NEtMe)4 (tetrakis(ethylmethylamido)hafnium), adsorbed whole. Its Hf is bonded to 1 O of the surface; 3 of its N are each bonded to 1 Mg of the surface.", "structure_from": "r²SCAN+rVV10 in our DFT code relaxed it, after a search with a learned potential. It's the lowest structure found in which the adsorbate stays whole, and its reactions, which may lead lower, weren't searched for. In that functional it lies at -1.77 eV from the clean slab and the free adsorbate.", "series": ["Core levels after adsorption of compounds of Hf on bare MgO(100), changing the ligands", "Core levels after adsorption of Hf(NEtMe)4 on bare oxides, changing the oxide"], "slab": "The slab was cut from the bulk crystal, with 3 planes, of which the lowest is held. Its back is bare and relaxed. Here its cell has 48 Mg, 48 O, Hf, 12 C, 4 N and 32 H in all, on 1.41 nm², which makes 0.71 of the added species per nm².", "definition": "A binding energy is the energy that takes one electron out of that atom's core shell, with the other electrons relaxed and the nuclei held, as in the main line of an X-ray photoelectron spectrum (XPS). It counts from the clean face's vacuum level, with the substrate's own lines held where they are on the clean face, as spectra are aligned in practice. A measured spectrum counts from the sample's Fermi level, and so lies several eV lower, so it's the distances between the lines here, the substrate's included, that compare with one. A shift is this line less the other, so that a positive one is a higher binding energy. Its initial-state part is the change in the depth of the shell's Kohn–Sham level without a hole, and its final-state part is the rest, which is negative where the hole is better screened. Satellites, multiplets and vibrations are left out.", "method": "Plane-wave PAW DFT in VASP 6.6.1, in r²SCAN, HSE06 and PBEsol, all on that one structure, with a cutoff of 450 eV, real-space projectors, Gaussian smearing of 0.05 eV, the Γ point, and the Coulomb kernel cut off across the vacuum. The PAW files are Mg_GW, O, Hf_sv_GW, C, N_GW and H. Each energy is the difference of two self-consistent total energies, with and without the hole (ΔSCF). The hole is spherical and has no spin, and the rest of the core is frozen. The runs have no spin. The electron leaves the slab. Our own classical correction turns the thin slab, with a hole in every cell, into a thick solid with one hole. It treats the hole as a charge in a layered dielectric (after Komsa and Pasquarello, Phys. Rev. Lett. 110, 095505, 2013), whose permittivity is the slab's own answer to a field in r²SCAN. With a hole the bands' fillings are held, with few or no empty bands, so VASP's warnings of too few bands and of their order are expected. The energy is minimised until a step gains under 3 meV, or for at most 16 steps (twice, if those still gain over 30), in PBEsol from the ground state's orbitals, and then in each other functional from the last one's. That aims at the state which grows out of the ground state, though where the hole pulls an empty level down, electrons can drift into it. Charges are Bader's, from critic2, and count the hole's own. They're only a rough guide to a shift, since a hole makes its atom's basin swell, and the border between two atoms of one element moves easily. So a species' gain of Bader electrons overstates what the hole draws from the slab, most of all where its atom is bonded to the surface. A bond here is a distance within about 0.4 Å of the sum of two covalent radii.", "scale": "The calculation gives only differences, so each functional is made to match one measured line of each element, which no shift depends on: Hf 4f7/2 at 14.2 eV from the Fermi level in hafnium (as given by the X-Ray Data Booklet), with HSE06 made to match r²SCAN on HfCl4 gas instead; N 1s at 405.52 eV in NH3 gas (as given by Jana and Herbert, 2023); C 1s at 290.84 eV in CH4 gas (as given by Wang and Chong, 2025); Mg 2p3/2 at 49.5 eV from the Fermi level in magnesium (as given by the X-Ray Data Booklet), with HSE06 made to match r²SCAN on MgCp2 gas instead; O 1s at 539.9 eV in H2O gas (as given by Ozaki et al., 2016). ", "known_errors": "Our lab check was on OH, water and small molecules on oxides, half of them on TiO₂. r²SCAN missed 14 measured shifts between two lines of one element in one sample by 0.30 eV on average, or 11% of their mean size (HSE06 by 0.31 eV and PBEsol by 0.29 eV), and by 1.1 at most, and had the right sign in 14 of the 14 of 0.2 eV or more. It missed 4 distances between lines of unlike elements by 0.34 eV on average, or 0.16% (HSE06 by 0.26 eV and PBEsol by 0.53 eV), and by 0.5 at most. That met our own marks. It had no case like this one, with such a species on this sort of substrate, so these values' errors may be larger. A transition metal's own line in a compound is less sure: r²SCAN missed 6 measured shifts of Ti, Cr, Fe and Co between gases by 0.45 eV on average, or 18% (HSE06 by 0.30 eV). The scale of Hf and Mg is set in a metallic crystal, and carries over to other materials less well. On such scales r²SCAN's binding energies of gases were off from measurements by -0.1 to +0.1 eV for Sn, -1.2 to -0.3 eV for Ti, -1.1 to -0.3 eV for Cr, +0.3 to +0.4 eV for Fe and +0.2 to +0.9 eV for Co (at most 0.3%), and no other element was tested. A distance between such a line and another element's has that error too, and shifts between like compounds should be surer. On the molecules by which we chose the PAW files, r²SCAN's shifts differed on average from those of all-electron PySCF, whose whole core relaxes, by 0.04 eV for Hf (2%; 3 molecules; 0.25 eV in the final-state part alone), 0.04 eV for N (1%; 8 molecules; 0.02 eV in the final-state part alone), 0.05 eV for C (1%; 10 molecules; 0.03 eV in the final-state part alone), 0.29 eV for Mg (12%; 4 molecules; 0.07 eV in the final-state part alone) and 0.03 eV for O (2%; 8 molecules; 0.05 eV in the final-state part alone). In tests on a few insulators and semiconductors, a line moved by 0.03 eV on average and 0.16 at most with the holes twice as far apart, at the same coverage (21 holes, in PBEsol); by 0.03 eV on average and 0.10 at most with a thicker slab (9 holes, in PBEsol); by 0.01 eV on average and 0.08 at most with a finer k-mesh (15 holes, in PBEsol); by 0.03 eV on average and 0.13 at most with a cutoff of 600 eV and exact projectors (9 holes, in r²SCAN). Between our thin slabs of one compound, the distance of the substrate's own lines from each other varies by up to about 0.4 eV (0.7 in SrTiO₃). No shift of a surface species from a free molecule was checked against measurements, and such a one also has the error of the face's vacuum level. The lines are for this coverage, and include the field of the species in the other cells. In three PBEsol tests outside metals, a quarter of the coverage moved a line by 0.14 to 0.37 eV, or 14 to 27% of the species' change to the vacuum level. A line also depends on its structure: bonds 0.02 Å shorter moved one molecule's Hf 4f by 0.22 eV.", "substrate": {"about": "Its own lines are of a hole on one atom near the clean slab's middle, which is only 2 Å under its outermost atoms, moved by their initial-state shifts to the mean of that element's atoms there.", "binding_energy_eV": {"Mg 2p3/2": {"r²SCAN": 53.14, "HSE06": 53.14, "PBEsol": 53.01}, "O 1s": {"r²SCAN": 533.87, "HSE06": 533.69, "PBEsol": 534.04}}, "electronic_permittivity_in_the_slab's_middle_in_r²SCAN": 3.1, "change_of_the_vacuum_level_from_the_clean_face's_in_r²SCAN_eV": -0.04}, "lines": [{"line": "Hf 4f7/2", "atom": "Hf1", "which_is": "Hf in Hf(NEtMe)4, bonded to 4 N, and to O of the surface", "atoms_like_it_with_itself": 1, "bond_lengths_ang": {"N": [2.1, 2.11, 2.14, 2.16], "surface O": [2.24]}, "height_over_the_clean_face's_outermost_heavy_atom_ang": 2.6, "binding_energy_eV": {"r²SCAN": 20.14, "HSE06": 20.12, "PBEsol": 19.81}, "shifts": [{"from": "free Hf(NEtMe)4's Hf bonded to 4 N", "eV": {"r²SCAN": 0.01, "HSE06": -0.01, "PBEsol": -0.05}, "initial-state_part_in_r²SCAN_eV": 0.82, "final-state_part_in_r²SCAN_eV": -0.81}], "in_r²SCAN": {"bader_charge_without_and_with_the_hole_e": [2.4, 2.38], "species'_gain_of_bader_electrons_with_the_hole": 0.21, "correction_for_the_hole's_images_already_included_eV": 2.34}}, {"line": "N 1s", "atom": "N2", "which_is": "N in Hf(NEtMe)4, bonded to 2 C and Hf, and to Mg of the surface", "atoms_like_it_with_itself": 3, "bond_lengths_ang": {"C": [1.46, 1.46], "Hf": [2.14], "surface Mg": [2.46]}, "height_over_the_clean_face's_outermost_heavy_atom_ang": 2.6, "binding_energy_eV": {"r²SCAN": 402.3, "HSE06": 402.33, "PBEsol": 402.46}, "shifts": [{"from": "free Hf(NEtMe)4's N bonded to 2 C and Hf", "eV": {"r²SCAN": -0.45, "HSE06": -0.48, "PBEsol": -0.47}, "initial-state_part_in_r²SCAN_eV": 0.34, "final-state_part_in_r²SCAN_eV": -0.79}], "in_r²SCAN": {"bader_charge_without_and_with_the_hole_e": [-1.3, -1.21], "species'_gain_of_bader_electrons_with_the_hole": 0.14, "range_of_the_like_atoms'_initial-state_shifts_from_this_one_eV": [-0.07, 0.18], "correction_for_the_hole's_images_already_included_eV": 2.31}}, {"line": "C 1s", "atom": "C3", "which_is": "C in Hf(NEtMe)4, bonded to 3 H and N", "atoms_like_it_with_itself": 4, "bond_lengths_ang": {"H": [1.09, 1.1, 1.1], "N": [1.46]}, "height_over_the_clean_face's_outermost_heavy_atom_ang": 3.0, "binding_energy_eV": {"r²SCAN": 289.91, "HSE06": 289.9, "PBEsol": 289.87}, "shifts": [{"from": "free Hf(NEtMe)4's C bonded to 3 H and N (the mean of 4 such atoms, at 290.79 eV in r²SCAN, which lie from 290.73 to 290.92)", "eV": {"r²SCAN": -0.88, "HSE06": -0.91, "PBEsol": -0.9}, "initial-state_part_in_r²SCAN_eV": 0.08, "final-state_part_in_r²SCAN_eV": -0.96}], "in_r²SCAN": {"bader_charge_without_and_with_the_hole_e": [0.33, -0.79], "species'_gain_of_bader_electrons_with_the_hole": 0.13, "range_of_the_like_atoms'_initial-state_shifts_from_this_one_eV": [-0.33, 0.28], "correction_for_the_hole's_images_already_included_eV": 2.32}}, {"line": "N 1s", "atom": "N4", "which_is": "N in Hf(NEtMe)4, bonded to 2 C and Hf", "atoms_like_it_with_itself": 1, "bond_lengths_ang": {"C": [1.45, 1.45], "Hf": [2.1]}, "height_over_the_clean_face's_outermost_heavy_atom_ang": 4.7, "binding_energy_eV": {"r²SCAN": 401.75, "HSE06": 401.75, "PBEsol": 401.94}, "shifts": [{"from": "free Hf(NEtMe)4's N bonded to 2 C and Hf", "eV": {"r²SCAN": -1.0, "HSE06": -1.07, "PBEsol": -1.0}, "initial-state_part_in_r²SCAN_eV": -0.26, "final-state_part_in_r²SCAN_eV": -0.74}], "in_r²SCAN": {"bader_charge_without_and_with_the_hole_e": [-1.27, -1.2], "species'_gain_of_bader_electrons_with_the_hole": 0.16, "correction_for_the_hole's_images_already_included_eV": 2.49}}, {"line": "C 1s", "atom": "C5", "which_is": "C in Hf(NEtMe)4, bonded to 2 H, N and C", "atoms_like_it_with_itself": 4, "bond_lengths_ang": {"H": [1.09, 1.1], "N": [1.47], "C": [1.53]}, "height_over_the_clean_face's_outermost_heavy_atom_ang": 3.4, "binding_energy_eV": {"r²SCAN": 290.1, "HSE06": 290.11, "PBEsol": 290.1}, "shifts": [{"from": "free Hf(NEtMe)4's C bonded to 2 H, N and C", "eV": {"r²SCAN": -0.71, "HSE06": -0.75, "PBEsol": -0.74}, "initial-state_part_in_r²SCAN_eV": 0.14, "final-state_part_in_r²SCAN_eV": -0.85}], "in_r²SCAN": {"bader_charge_without_and_with_the_hole_e": [0.41, -0.73], "species'_gain_of_bader_electrons_with_the_hole": 0.12, "range_of_the_like_atoms'_initial-state_shifts_from_this_one_eV": [-0.32, 0.23], "correction_for_the_hole's_images_already_included_eV": 2.36}}, {"line": "C 1s", "atom": "C6", "which_is": "C in Hf(NEtMe)4, bonded to 3 H and C", "atoms_like_it_with_itself": 4, "bond_lengths_ang": {"H": [1.09, 1.09, 1.09], "C": [1.53]}, "height_over_the_clean_face's_outermost_heavy_atom_ang": 3.2, "binding_energy_eV": {"r²SCAN": 289.27, "HSE06": 289.28, "PBEsol": 289.26}, "shifts": [{"from": "free Hf(NEtMe)4's C bonded to 3 H and C", "eV": {"r²SCAN": -0.83, "HSE06": -0.84, "PBEsol": -0.85}, "initial-state_part_in_r²SCAN_eV": 0.09, "final-state_part_in_r²SCAN_eV": -0.92}], "in_r²SCAN": {"bader_charge_without_and_with_the_hole_e": [-0.1, -1.1], "species'_gain_of_bader_electrons_with_the_hole": 0.12, "range_of_the_like_atoms'_initial-state_shifts_from_this_one_eV": [-0.11, 0.26], "correction_for_the_hole's_images_already_included_eV": 2.33}}, {"line": "Mg 2p3/2", "atom": "Mg7", "which_is": "surface Mg bonded to 5 O, and to N of the species", "atoms_like_it_with_itself": 3, "bond_lengths_ang": {"O": [2.06, 2.09, 2.15, 2.15, 2.21], "species N": [2.46]}, "height_over_the_clean_face's_outermost_heavy_atom_ang": 0.1, "binding_energy_eV": {"r²SCAN": 53.6, "HSE06": 53.65, "PBEsol": 53.43}, "shifts": [{"from": "the substrate's own line", "eV": {"r²SCAN": 0.46, "HSE06": 0.51, "PBEsol": 0.43}, "initial-state_part_in_r²SCAN_eV": 0.44, "final-state_part_in_r²SCAN_eV": 0.02}], "in_r²SCAN": {"bader_charge_without_and_with_the_hole_e": [1.68, 2.25], "range_of_the_like_atoms'_initial-state_shifts_from_this_one_eV": [-0.06, 0.04], "correction_for_the_hole's_images_already_included_eV": 2.13}}, {"line": "O 1s", "atom": "O8", "which_is": "surface O bonded to 4 Mg, and to Hf of the species", "atoms_like_it_with_itself": 1, "bond_lengths_ang": {"Mg": [2.15, 2.19, 2.21, 2.23], "species Hf": [2.24]}, "height_over_the_clean_face's_outermost_heavy_atom_ang": 0.4, "binding_energy_eV": {"r²SCAN": 534.07, "HSE06": 533.95, "PBEsol": 534.18}, "shifts": [{"from": "the substrate's own line", "eV": {"r²SCAN": 0.2, "HSE06": 0.26, "PBEsol": 0.14}, "initial-state_part_in_r²SCAN_eV": 0.81, "final-state_part_in_r²SCAN_eV": -0.61}], "in_r²SCAN": {"bader_charge_without_and_with_the_hole_e": [-1.61, -0.94], "correction_for_the_hole's_images_already_included_eV": 2.17}}], "agreement_of_the_functionals": {"shifts_whose_sign_they_agree_on": 7, "shifts_whose_sign_they_disagree_on": 0, "other_shifts_within_0.1_eV_of_zero_in_one_or_more": 1, "their_mean_span": "0.06 eV, or 10% of the shifts' mean size"}, "clean_face's_top_atoms'_binding_energies_in_r²SCAN_eV": ["O bonded to 5 Mg, 0.0 Å deep: 533.71", "Mg bonded to 5 O, 0.0 Å deep: 53.87"], "structure": {"about": "In Å, with z along the outward normal. The atoms with lines are numbered, and the rest of the species and the slab's nearest atoms follow.", "cell_ang": [[11.866, 0.0, 0.0], [0.0, 11.866, 0.0], [0.0, 0.0, 22.0]], "atoms": ["Hf1 0.00 0.00 0.00", "N2 1.99 0.79 -0.07", "C3 1.84 2.18 0.39", "N4 0.11 -0.03 2.09", "C5 -1.90 -2.52 0.77", "C6 -2.18 -4.01 0.57", "Mg7 1.78 1.10 -2.50", "O8 0.24 -0.37 -2.19", "N -0.85 -1.98 -0.09", "C 0.40 -2.67 0.22", "H -2.50 -4.20 -0.46", "H -1.30 -4.62 0.78", "H -2.97 -4.34 1.24", "H -1.64 -2.36 1.83", "H -2.83 -1.97 0.58", "H 1.28 -2.06 -0.08", "H 0.52 -2.84 1.30", "H 0.53 -3.61 -0.33", "C 1.54 -1.24 3.78", "C 1.26 0.03 2.98", "C -1.11 -0.07 2.89", "H 1.70 -2.09 3.11", "H 0.72 -1.50 4.45", "H 2.43 -1.12 4.39", "H 1.13 0.86 3.69", "H 2.14 0.27 2.39", "H -1.16 -0.93 3.56", "H -2.00 -0.12 2.25", "H -1.21 0.84 3.51", "C 3.61 -1.10 0.39", "C 3.35 0.38 0.26", "H 3.33 -1.65 -0.51", "H 3.07 -1.53 1.24", "H 4.68 -1.27 0.56", "H 3.64 0.85 1.21", "H 4.06 0.81 -0.47", "H 0.86 2.57 0.15", "H 2.57 2.83 -0.13", "H 2.00 2.28 1.47", "C -1.41 3.16 1.62", "C -1.52 2.84 0.14", "N -1.57 1.40 -0.19", "C -2.91 0.92 0.11", "H -1.36 4.25 1.76", "H -0.51 2.72 2.05", "H -2.27 2.80 2.18", "H -0.68 3.29 -0.40", "H -2.43 3.31 -0.27", "H -3.66 1.52 -0.44", "H -3.18 1.02 1.17", "H -3.04 -0.12 -0.19", "O 3.22 2.58 -2.64", "O 3.20 -0.42 -2.69", "O 0.23 2.58 -2.61", "Mg -1.28 -1.93 -2.42", "O 1.69 1.07 -4.71", "Mg 1.74 -1.91 -2.68", "Mg -1.34 1.17 -2.56", "Mg 4.69 1.08 -2.70", "O -2.76 -3.38 -2.64", "Mg -4.24 1.09 -2.69", "O 0.24 -3.37 -2.67", "O -2.75 -0.40 -2.63", "Mg -1.27 -7.79 -2.69", "O -2.78 2.61 -2.70", "Mg 4.69 -1.88 -2.69", "Mg 0.21 -0.39 -4.78", "Mg -1.26 -4.85 -2.69", "O 3.20 -3.37 -2.63", "Mg -4.23 -4.85 -2.68", "Mg 1.71 -4.86 -2.69", "Mg 1.71 4.06 -2.68", "Mg 3.18 2.56 -4.74", "Mg 3.18 -0.39 -4.75", "O -2.74 -6.32 -2.64"]}, "run_times": ["the ground state of a slab in VASP, in PBEsol and then r²SCAN and then HSE06, with its answer to a field (145 atoms): 1,183 s on 16 vCPUs (AMD EPYC).", "a core hole of a slab in VASP, in PBEsol and then r²SCAN and then HSE06, 8 runs (145 atoms): 593 to 1,017 s each on 16 vCPUs (AMD EPYC, Intel Xeon)."]}